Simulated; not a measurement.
{"formula": "Ni3Zn", "space_group": "Cmmm", "property": "Bader charges", "method": {"name": "r²SCAN, with Bader's analysis of the density", "program": "our DFT code", "known_error": "In our tests on over 100 crystals, our DFT code's and VASP's mean charges of an element differed by 0.01 e in the median, and by about 0.3 e at most, in perchlorates, where our DFT code's match a calculation with all the electrons."}, "notes": ["Sites are numbered by element in the order of the structure's list, and are given only where an element's atoms differ by 0.05 e or more.", "A Bader charge is not an oxidation state: in a salt it's usually smaller, and in an alloy it also counts how the atoms share the space.", "Our own script averages the atoms' charges, and gives any maximum of the density on a bond between two like atoms of a non-metal or metalloid to those atoms.", "Electrons between the atoms, as in an electride, count as an atom's unless the density has a maximum there.", "The remaining notes are on the crystal's structure and ground state.", "r²SCAN can give a metal moments that are too large, or that the real one lacks, and can choose the wrong order."], "values": {"mean_charges_e": {"Ni": -0.09, "Zn": 0.28}, "charges_of_unlike_sites_e": {"Ni1": -0.05, "Ni2": -0.12}, "mean_basin_volumes_Å3": {"Ni": 11.2, "Zn": 10.5}}, "structure": {"cell": {"a": 5.068, "b": 6.868, "c": 2.528}, "sites": [["Ni", "2a", 0, 0, 0], ["Ni", "4f", 0.25, 0.25, 0.5], ["Zn", "2b", 0.5, 0, 0]], "relaxed_in": "r²SCAN", "starting_structure": "a calculated one from the Alexandria database"}, "ground_state": {"method": "r²SCAN", "program": "our DFT code", "energy_above_hull_meV_per_atom": 29, "magnetic_order": "ferromagnetic"}, "notes_on_the_results": {"notes": ["The remaining notes are on the crystal's structure and ground state.", "Another structure of this formula, one from the Materials Project in space group I4/mmm, lies 9 meV per atom below the crystal."]}, "run_times": {"this_property": ["Our DFT code, r²SCAN single point with Bader charges (4 atoms, 4,800 k-points, spin-polarised): 53 s on 16 vCPUs (Intel Xeon)."]}}